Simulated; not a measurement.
{"formula": "Ba2CuAu6Sn", "space_group": "C2/m", "property": "Mössbauer parameters", "of": {"nucleus": "119Sn"}, "method": {"name": "r²SCAN", "program": "dft", "known_error": "In our tests its isomer shifts missed 27 measured ones by 0.12 mm/s on average, and its splittings were typically a quarter off, and too large for tin(II)."}, "notes": ["The parameters are for atoms at rest. Velocities are for the γ ray of 23.87 keV. The splitting has the sign of eQVzz, for the excited level's tabulated quadrupole moment Q of −132 mb (Stone, IAEA, INDC(NDS)-0833, 2021).", "The isomer shift is against CaSnO₃ or SnO₂, from the density at the nucleus by a straight line that is fitted to the measured shifts of 27 sites. How well it ranks similar crystals hasn't been tested.", "Spin–orbit coupling is left out, which can move the gradients at and beside Au and Sn. In our tests it moved some heavy elements' by next to nothing, and Bi's in Bi₂Se₃ by over half."], "structure": {"cell": {"a": 12.391, "b": 6.428, "c": 8.22, "beta": 128.5}, "sites": [["Ba", "4i", 0.258, 0, 0.7043], ["Cu", "2a", 0, 0, 0], ["Au", "4i", 0.245, 0, 0.1267], ["Au", "8j", 0.0303, 0.2277, 0.7787], ["Sn", "2d", 0, 0.5, 0.5]], "relaxed_in": "r²SCAN", "starting_structure": "a calculated one from the Alexandria database"}, "values": {"sites": {"Sn": {"isomer_shift_mm_per_s": 1.62, "quadrupole_splitting_mm_per_s": -0.46, "Vzz_1e21_V_per_m2": 5.41, "asymmetry": 0.32, "Vzz_axis": "along a"}}}, "ground_state": {"method": "r²SCAN", "program": "dft", "energy_above_hull_meV_per_atom": 71, "magnetic_order": "none"}, "notes_on_the_results": {"notes": ["By Löwdin's projections, Sn's valence shell holds 1.50 s and 3.15 p electrons, of which the p orbital along the axis of Vzz holds 1.03 electrons, and the two across it 1.06 each on average. These counts move charge from anions to cations, so they compare only between sites with like neighbours, and to about 0.03 electron. In our tests an imbalance of under 0.2 electron followed the gradient poorly. In a few test crystals an s electron was worth about +3.6 mm/s of shift, and a p electron −0.4."]}, "run_times": {"this_property": ["r²SCAN single point with electric field gradients, 2 runs (10 atoms): 32 s (720 k-points) and 63 s (1,600 k-points) on 16 vCPUs (Intel Xeon).", "r²SCAN single point (10 atoms, 360 k-points): 38 s on 16 vCPUs (Intel Xeon).", "Together these used 35 vCPU-minutes."]}}